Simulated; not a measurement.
{"series": "A free film of antipolar orthorhombic (Pbca) ZrO2 with (001) faces, 6 layers of cations thick, at its crystal's own lattice, with both faces ended alike", "what_changes": "the ending", "about": "These values are gathered from the members' own records, and the series may have further members that aren't given here. A pair of members is compared in the methods that have both. The methods disagree on it if two put it in opposite orders, each by more than any stated margin, and it's otherwise too close to tell if one is within that margin. Signs are counted likewise. A percentage is null where the mean size is within the margin. Agreement between methods doesn't show that they're right.", "quantities": [{"quantity": "the film's gap, in eV", "methods_and_checks": [{"for": ["bare"], "about": "Single points, in VASP unless another code is named, on r²SCAN+rVV10 structures that the learned potential PET-MAD searched, at 0 K with static nuclei. One-shot HSE06 is HSE06's energy and levels on r²SCAN+rVV10's orbitals, without self-consistency. The crystals' ionisation energies in HSE06, one-shot or self-consistent, against 9 from photoemission on oxides and GaN: 7% off on average (our mark is 10%), and 3 are too large in size; the changes between them are 71% off (mark 50%), and 24 of 27 go the right way. This missed our marks. A search with twice the effort, from another seed, found a lower form, by over 0.02 J/m², in 0 of 40 bare films that keep their phase. The largest gain was 0.00 J/m², or 0% of their mean surface energy. The records give the forms so found, but a film with no such start may have missed as much. One-shot gaps are wider than self-consistent ones by 10% in TiO2, 32% in CeO2, and within 5% of them in our other compounds that had both."}, {"for": ["2 × (H2O taken up) on each face", "5 × (H2O taken up) on each face", "2 × (HF taken up) on each face", "2 × (O replaced by NH) on each face"], "about": "Single points, in VASP unless another code is named, on r²SCAN+rVV10 structures that the learned potential PET-MAD searched, at 0 K with static nuclei. One-shot HSE06 is HSE06's energy and levels on r²SCAN+rVV10's orbitals, without self-consistency. The crystals' ionisation energies in HSE06, one-shot or self-consistent, against 9 from photoemission on oxides and GaN: 7% off on average (our mark is 10%), and 3 are too large in size; the changes between them are 71% off (mark 50%), and 24 of 27 go the right way. This missed our marks. A search with twice the effort, from another seed, found a lower form, by over 0.02 J/m², in 3 of 34 films with an ending or moved ions that keep their phase. The largest gain was 0.09 J/m², or 8% of their mean surface energy. The records give the forms so found, but a film with no such start may have missed as much. With hydrogen on the faces, the levels depend on which of several nearly tied arrangements is lowest. In 33 of our first 94 watered films with several forms, those within 0.1 eV of each other differed by over 0.5 eV in the vacuum's step, and by up to 1.9 eV, or 30% of an ionisation energy. One-shot gaps are wider than self-consistent ones by 10% in TiO2, 32% in CeO2, and within 5% of them in our other compounds that had both."}, {"for": ["2 × (O replaced by 2 F) on each face"], "about": "Single points, in VASP unless another code is named, on r²SCAN+rVV10 structures that the learned potential PET-MAD searched, at 0 K with static nuclei. One-shot HSE06 is HSE06's energy and levels on r²SCAN+rVV10's orbitals, without self-consistency. The crystals' ionisation energies in HSE06, one-shot or self-consistent, against 9 from photoemission on oxides and GaN: 7% off on average (our mark is 10%), and 3 are too large in size; the changes between them are 71% off (mark 50%), and 24 of 27 go the right way. This missed our marks. A search with twice the effort, from another seed, found a lower form, by over 0.02 J/m², in 3 of 34 films with an ending or moved ions that keep their phase. The largest gain was 0.09 J/m², or 8% of their mean surface energy. The records give the forms so found, but a film with no such start may have missed as much. One-shot gaps are wider than self-consistent ones by 10% in TiO2, 32% in CeO2, and within 5% of them in our other compounds that had both."}], "members": [{"member": "bare", "note": "A film that we count as having left this phase is 0.16 J/m² lower in r²SCAN+rVV10. Any faces with which it leaves its phase are passed over, so its faces needn't be those that it has at other thicknesses. It was cut through a plane of cations, which left at least one face grooved or stepped, with its outer plane only partly filled. Its layers here are equal groups of cations in order of their heights as cut, and one may span two planes.", "r²SCAN+rVV10": 3.77, "one-shot HSE06": 4.94}, {"member": "2 × (H2O taken up) on each face", "note": "The bare film that its change counts from lies on another cut of the crystal, so that change includes rearranging the film from one cut to the other. The bare film that its change counts from is only metastable, 0.16 J/m² over one that has left the phase, in r²SCAN+rVV10.", "r²SCAN+rVV10": 4.43, "one-shot HSE06": 5.67}, {"member": "5 × (H2O taken up) on each face", "note": "The bare film that its change counts from lies on another cut of the crystal, so that change includes rearranging the film from one cut to the other. The bare film that its change counts from is only metastable, 0.16 J/m² over one that has left the phase, in r²SCAN+rVV10. Some of its molecules are on no cation, and its levels depend on how those are turned, so they aren't compared."}, {"member": "2 × (HF taken up) on each face", "note": "The bare film that its change counts from lies on another cut of the crystal, so that change includes rearranging the film from one cut to the other. The bare film that its change counts from is only metastable, 0.16 J/m² over one that has left the phase, in r²SCAN+rVV10.", "r²SCAN+rVV10": 4.45, "one-shot HSE06": 5.69}, {"member": "2 × (O replaced by 2 F) on each face", "note": "The bare film that its change counts from lies on another cut of the crystal, so that change includes rearranging the film from one cut to the other. The bare film that its change counts from is only metastable, 0.16 J/m² over one that has left the phase, in r²SCAN+rVV10.", "r²SCAN+rVV10": 4.47, "one-shot HSE06": 5.71}, {"member": "2 × (O replaced by NH) on each face", "note": "It was cut through a plane of cations, which left at least one face grooved or stepped, with its outer plane only partly filled. Its layers here are equal groups of cations in order of their heights as cut, and one may span two planes. The bare film that its change counts from is only metastable, 0.16 J/m² over one that has left the phase, in r²SCAN+rVV10.", "r²SCAN+rVV10": 3.52, "one-shot HSE06": 4.58}], "agreement": {"margin": 0.05, "one-shot HSE06 against r²SCAN+rVV10": {"on_each_member's_sign": {"agree": 5, "disagree": 0}, "on_each_pair's_order": {"agree": 7, "disagree": 0, "too_close_to_tell": 3}, "mean_difference": 1.19, "mean_absolute_difference_as_percent_of_the_mean_size": 28.8, "mean_absolute_difference_in_changes_between_members_as_percent_of_their_mean_size": 16.7}}}, {"quantity": "the crystal's ionisation energy through the film's faces, as their mean, in eV", "methods_and_checks": [{"for": ["bare"], "about": "Single points, in VASP unless another code is named, on r²SCAN+rVV10 structures that the learned potential PET-MAD searched, at 0 K with static nuclei. One-shot HSE06 is HSE06's energy and levels on r²SCAN+rVV10's orbitals, without self-consistency. The crystals' ionisation energies in HSE06, one-shot or self-consistent, against 9 from photoemission on oxides and GaN: 7% off on average (our mark is 10%), and 3 are too large in size; the changes between them are 71% off (mark 50%), and 24 of 27 go the right way. This missed our marks. A search with twice the effort, from another seed, found a lower form, by over 0.02 J/m², in 0 of 40 bare films that keep their phase. The largest gain was 0.00 J/m², or 0% of their mean surface energy. The records give the forms so found, but a film with no such start may have missed as much. One-shot gaps are wider than self-consistent ones by 10% in TiO2, 32% in CeO2, and within 5% of them in our other compounds that had both."}, {"for": ["2 × (H2O taken up) on each face", "5 × (H2O taken up) on each face", "2 × (HF taken up) on each face", "2 × (O replaced by NH) on each face"], "about": "Single points, in VASP unless another code is named, on r²SCAN+rVV10 structures that the learned potential PET-MAD searched, at 0 K with static nuclei. One-shot HSE06 is HSE06's energy and levels on r²SCAN+rVV10's orbitals, without self-consistency. The crystals' ionisation energies in HSE06, one-shot or self-consistent, against 9 from photoemission on oxides and GaN: 7% off on average (our mark is 10%), and 3 are too large in size; the changes between them are 71% off (mark 50%), and 24 of 27 go the right way. This missed our marks. A search with twice the effort, from another seed, found a lower form, by over 0.02 J/m², in 3 of 34 films with an ending or moved ions that keep their phase. The largest gain was 0.09 J/m², or 8% of their mean surface energy. The records give the forms so found, but a film with no such start may have missed as much. With hydrogen on the faces, the levels depend on which of several nearly tied arrangements is lowest. In 33 of our first 94 watered films with several forms, those within 0.1 eV of each other differed by over 0.5 eV in the vacuum's step, and by up to 1.9 eV, or 30% of an ionisation energy. One-shot gaps are wider than self-consistent ones by 10% in TiO2, 32% in CeO2, and within 5% of them in our other compounds that had both."}, {"for": ["2 × (O replaced by 2 F) on each face"], "about": "Single points, in VASP unless another code is named, on r²SCAN+rVV10 structures that the learned potential PET-MAD searched, at 0 K with static nuclei. One-shot HSE06 is HSE06's energy and levels on r²SCAN+rVV10's orbitals, without self-consistency. The crystals' ionisation energies in HSE06, one-shot or self-consistent, against 9 from photoemission on oxides and GaN: 7% off on average (our mark is 10%), and 3 are too large in size; the changes between them are 71% off (mark 50%), and 24 of 27 go the right way. This missed our marks. A search with twice the effort, from another seed, found a lower form, by over 0.02 J/m², in 3 of 34 films with an ending or moved ions that keep their phase. The largest gain was 0.09 J/m², or 8% of their mean surface energy. The records give the forms so found, but a film with no such start may have missed as much. One-shot gaps are wider than self-consistent ones by 10% in TiO2, 32% in CeO2, and within 5% of them in our other compounds that had both."}], "members": [{"member": "bare", "note": "A film that we count as having left this phase is 0.16 J/m² lower in r²SCAN+rVV10. Any faces with which it leaves its phase are passed over, so its faces needn't be those that it has at other thicknesses. It was cut through a plane of cations, which left at least one face grooved or stepped, with its outer plane only partly filled. Its layers here are equal groups of cations in order of their heights as cut, and one may span two planes.", "r²SCAN+rVV10": 7.69, "one-shot HSE06": 8.44}, {"member": "2 × (H2O taken up) on each face", "note": "The bare film that its change counts from lies on another cut of the crystal, so that change includes rearranging the film from one cut to the other. The bare film that its change counts from is only metastable, 0.16 J/m² over one that has left the phase, in r²SCAN+rVV10.", "r²SCAN+rVV10": 6.45, "one-shot HSE06": 7.2}, {"member": "5 × (H2O taken up) on each face", "note": "The bare film that its change counts from lies on another cut of the crystal, so that change includes rearranging the film from one cut to the other. The bare film that its change counts from is only metastable, 0.16 J/m² over one that has left the phase, in r²SCAN+rVV10. Some of its molecules are on no cation, and its levels depend on how those are turned, so they aren't compared."}, {"member": "2 × (HF taken up) on each face", "note": "The bare film that its change counts from lies on another cut of the crystal, so that change includes rearranging the film from one cut to the other. The bare film that its change counts from is only metastable, 0.16 J/m² over one that has left the phase, in r²SCAN+rVV10.", "r²SCAN+rVV10": 7.33, "one-shot HSE06": 8.08}, {"member": "2 × (O replaced by 2 F) on each face", "note": "The bare film that its change counts from lies on another cut of the crystal, so that change includes rearranging the film from one cut to the other. The bare film that its change counts from is only metastable, 0.16 J/m² over one that has left the phase, in r²SCAN+rVV10.", "r²SCAN+rVV10": 8.42, "one-shot HSE06": 9.17}, {"member": "2 × (O replaced by NH) on each face", "note": "It was cut through a plane of cations, which left at least one face grooved or stepped, with its outer plane only partly filled. Its layers here are equal groups of cations in order of their heights as cut, and one may span two planes. The bare film that its change counts from is only metastable, 0.16 J/m² over one that has left the phase, in r²SCAN+rVV10.", "r²SCAN+rVV10": 6.71, "one-shot HSE06": 7.46}], "agreement": {"margin": 0.05, "one-shot HSE06 against r²SCAN+rVV10": {"on_each_member's_sign": {"agree": 5, "disagree": 0}, "on_each_pair's_order": {"agree": 10, "disagree": 0}, "mean_difference": 0.75, "mean_absolute_difference_as_percent_of_the_mean_size": 10.2, "mean_absolute_difference_in_changes_between_members_as_percent_of_their_mean_size": 0.0}}}, {"quantity": "the mean surface stress, in N/m", "methods_and_checks": [{"for": ["bare"], "about": "Single points, in VASP unless another code is named, on r²SCAN+rVV10 structures that the learned potential PET-MAD searched, at 0 K with static nuclei. One-shot HSE06 is HSE06's energy and levels on r²SCAN+rVV10's orbitals, without self-consistency. It hasn't been checked against measurements. A search with twice the effort, from another seed, found a lower form, by over 0.02 J/m², in 0 of 40 bare films that keep their phase. The largest gain was 0.00 J/m², or 0% of their mean surface energy. The records give the forms so found, but a film with no such start may have missed as much."}, {"for": ["2 × (H2O taken up) on each face", "5 × (H2O taken up) on each face", "2 × (HF taken up) on each face", "2 × (O replaced by 2 F) on each face", "2 × (O replaced by NH) on each face"], "about": "Single points, in VASP unless another code is named, on r²SCAN+rVV10 structures that the learned potential PET-MAD searched, at 0 K with static nuclei. One-shot HSE06 is HSE06's energy and levels on r²SCAN+rVV10's orbitals, without self-consistency. It hasn't been checked against measurements. A search with twice the effort, from another seed, found a lower form, by over 0.02 J/m², in 3 of 34 films with an ending or moved ions that keep their phase. The largest gain was 0.09 J/m², or 8% of their mean surface energy. The records give the forms so found, but a film with no such start may have missed as much."}], "members": [{"member": "bare", "note": "A film that we count as having left this phase is 0.16 J/m² lower in r²SCAN+rVV10. Any faces with which it leaves its phase are passed over, so its faces needn't be those that it has at other thicknesses. It was cut through a plane of cations, which left at least one face grooved or stepped, with its outer plane only partly filled. Its layers here are equal groups of cations in order of their heights as cut, and one may span two planes.", "r²SCAN+rVV10": 0.07}, {"member": "2 × (H2O taken up) on each face", "note": "The bare film that its change counts from lies on another cut of the crystal, so that change includes rearranging the film from one cut to the other. The bare film that its change counts from is only metastable, 0.16 J/m² over one that has left the phase, in r²SCAN+rVV10.", "r²SCAN+rVV10": 0.61}, {"member": "5 × (H2O taken up) on each face", "note": "The bare film that its change counts from lies on another cut of the crystal, so that change includes rearranging the film from one cut to the other. The bare film that its change counts from is only metastable, 0.16 J/m² over one that has left the phase, in r²SCAN+rVV10. Some of its molecules are on no cation, and its levels depend on how those are turned, so they aren't compared.", "r²SCAN+rVV10": -1.09}, {"member": "2 × (HF taken up) on each face", "note": "The bare film that its change counts from lies on another cut of the crystal, so that change includes rearranging the film from one cut to the other. The bare film that its change counts from is only metastable, 0.16 J/m² over one that has left the phase, in r²SCAN+rVV10.", "r²SCAN+rVV10": 0.45}, {"member": "2 × (O replaced by 2 F) on each face", "note": "The bare film that its change counts from lies on another cut of the crystal, so that change includes rearranging the film from one cut to the other. The bare film that its change counts from is only metastable, 0.16 J/m² over one that has left the phase, in r²SCAN+rVV10.", "r²SCAN+rVV10": 0.26}, {"member": "2 × (O replaced by NH) on each face", "note": "It was cut through a plane of cations, which left at least one face grooved or stepped, with its outer plane only partly filled. Its layers here are equal groups of cations in order of their heights as cut, and one may span two planes. The bare film that its change counts from is only metastable, 0.16 J/m² over one that has left the phase, in r²SCAN+rVV10.", "r²SCAN+rVV10": -0.47}]}, {"quantity": "the mean surface energy of its two faces, against free H2O at 0 K, in J/m²", "methods_and_checks": ["Single points, in VASP unless another code is named, on r²SCAN+rVV10 structures that the learned potential PET-MAD searched, at 0 K with static nuclei. One-shot HSE06 is HSE06's energy and levels on r²SCAN+rVV10's orbitals, without self-consistency. r²SCAN+rVV10's adsorption energies of water, with no vibrations, against 10 heats measured on oxides' powders: 39% off on average (our mark is 25%), and 10 are too large in size; the changes between them are 59% off (mark 50%), and 26 of 33 go the right way. This missed our marks. r²SCAN+rVV10's adsorption energies of water and ammonia, with no vibrations, against 6 from thermal desorption off single faces of TiO2 and MgO: 24% off on average (our mark is 25%), and 5 are too large in size; the changes between them are 40% off (mark 50%), and 6 of 6 go the right way. This met our marks. r²SCAN+rVV10's surface energies with water, against 7 measured on powders: 62% off on average (our mark is 25%), and 0 are too large in size; the changes between them are 92% off (mark 50%), and 13 of 17 go the right way. This missed our marks. A search with twice the effort, from another seed, found a lower form, by over 0.02 J/m², in 3 of 34 films with an ending or moved ions that keep their phase. The largest gain was 0.09 J/m², or 8% of their mean surface energy. The records give the forms so found, but a film with no such start may have missed as much."], "members": [{"member": "2 × (H2O taken up) on each face", "note": "The bare film that its change counts from lies on another cut of the crystal, so that change includes rearranging the film from one cut to the other. The bare film that its change counts from is only metastable, 0.16 J/m² over one that has left the phase, in r²SCAN+rVV10.", "r²SCAN+rVV10": 0.61, "r²SCAN": 0.458, "PBEsol": 0.441, "LDA": 0.47, "one-shot HSE06": 0.429}, {"member": "5 × (H2O taken up) on each face", "note": "The bare film that its change counts from lies on another cut of the crystal, so that change includes rearranging the film from one cut to the other. The bare film that its change counts from is only metastable, 0.16 J/m² over one that has left the phase, in r²SCAN+rVV10. Some of its molecules are on no cation, and its levels depend on how those are turned, so they aren't compared.", "r²SCAN+rVV10": -0.377, "r²SCAN": -0.39, "PBEsol": -0.47, "LDA": -0.879, "one-shot HSE06": -0.24}], "agreement": {"margin": 0.02, "all methods": {"on_each_member's_sign": {"agree": 2, "disagree": 0}, "on_each_pair's_order": {"agree": 1, "disagree": 0}}, "r²SCAN against r²SCAN+rVV10": {"on_each_member's_sign": {"agree": 2, "disagree": 0}, "on_each_pair's_order": {"agree": 1, "disagree": 0}, "mean_difference": -0.0825, "mean_absolute_difference_as_percent_of_the_mean_size": 16.7, "mean_absolute_difference_in_changes_between_members_as_percent_of_their_mean_size": 14.1}, "PBEsol against r²SCAN+rVV10": {"on_each_member's_sign": {"agree": 2, "disagree": 0}, "on_each_pair's_order": {"agree": 1, "disagree": 0}, "mean_difference": -0.131, "mean_absolute_difference_as_percent_of_the_mean_size": 26.5, "mean_absolute_difference_in_changes_between_members_as_percent_of_their_mean_size": 7.7}, "LDA against r²SCAN+rVV10": {"on_each_member's_sign": {"agree": 2, "disagree": 0}, "on_each_pair's_order": {"agree": 1, "disagree": 0}, "mean_difference": -0.321, "mean_absolute_difference_as_percent_of_the_mean_size": 65.0, "mean_absolute_difference_in_changes_between_members_as_percent_of_their_mean_size": 36.7}, "one-shot HSE06 against r²SCAN+rVV10": {"on_each_member's_sign": {"agree": 2, "disagree": 0}, "on_each_pair's_order": {"agree": 1, "disagree": 0}, "mean_difference": -0.022, "mean_absolute_difference_as_percent_of_the_mean_size": 32.2, "mean_absolute_difference_in_changes_between_members_as_percent_of_their_mean_size": 32.2}}}, {"quantity": "the film's energy over the compound's usual crystal, against free H2O at 0 K, in meV per cation", "methods_and_checks": ["Single points, in VASP unless another code is named, on r²SCAN+rVV10 structures that the learned potential PET-MAD searched, at 0 K with static nuclei. One-shot HSE06 is HSE06's energy and levels on r²SCAN+rVV10's orbitals, without self-consistency. r²SCAN+rVV10's adsorption energies of water, with no vibrations, against 10 heats measured on oxides' powders: 39% off on average (our mark is 25%), and 10 are too large in size; the changes between them are 59% off (mark 50%), and 26 of 33 go the right way. This missed our marks. r²SCAN+rVV10's adsorption energies of water and ammonia, with no vibrations, against 6 from thermal desorption off single faces of TiO2 and MgO: 24% off on average (our mark is 25%), and 5 are too large in size; the changes between them are 40% off (mark 50%), and 6 of 6 go the right way. This met our marks. r²SCAN+rVV10's surface energies with water, against 7 measured on powders: 62% off on average (our mark is 25%), and 0 are too large in size; the changes between them are 92% off (mark 50%), and 13 of 17 go the right way. This missed our marks. A search with twice the effort, from another seed, found a lower form, by over 0.02 J/m², in 3 of 34 films with an ending or moved ions that keep their phase. The largest gain was 0.09 J/m², or 8% of their mean surface energy. The records give the forms so found, but a film with no such start may have missed as much."], "members": [{"member": "2 × (H2O taken up) on each face", "note": "The bare film that its change counts from lies on another cut of the crystal, so that change includes rearranging the film from one cut to the other. The bare film that its change counts from is only metastable, 0.16 J/m² over one that has left the phase, in r²SCAN+rVV10.", "r²SCAN+rVV10": 189.0, "r²SCAN": 166.1, "PBEsol": 162.7, "LDA": 155.9, "one-shot HSE06": 172.6}, {"member": "5 × (H2O taken up) on each face", "note": "The bare film that its change counts from lies on another cut of the crystal, so that change includes rearranging the film from one cut to the other. The bare film that its change counts from is only metastable, 0.16 J/m² over one that has left the phase, in r²SCAN+rVV10. Some of its molecules are on no cation, and its levels depend on how those are turned, so they aren't compared.", "r²SCAN+rVV10": -82.8, "r²SCAN": -67.7, "PBEsol": -88.4, "LDA": -216.0, "one-shot HSE06": -11.7}], "agreement": {"margin": 3.0, "all methods": {"on_each_member's_sign": {"agree": 2, "disagree": 0}, "on_each_pair's_order": {"agree": 1, "disagree": 0}}, "r²SCAN against r²SCAN+rVV10": {"on_each_member's_sign": {"agree": 2, "disagree": 0}, "on_each_pair's_order": {"agree": 1, "disagree": 0}, "mean_difference": -3.9, "mean_absolute_difference_as_percent_of_the_mean_size": 14.0, "mean_absolute_difference_in_changes_between_members_as_percent_of_their_mean_size": 14.0}, "PBEsol against r²SCAN+rVV10": {"on_each_member's_sign": {"agree": 2, "disagree": 0}, "on_each_pair's_order": {"agree": 1, "disagree": 0}, "mean_difference": -16.0, "mean_absolute_difference_as_percent_of_the_mean_size": 11.7, "mean_absolute_difference_in_changes_between_members_as_percent_of_their_mean_size": 7.6}, "LDA against r²SCAN+rVV10": {"on_each_member's_sign": {"agree": 2, "disagree": 0}, "on_each_pair's_order": {"agree": 1, "disagree": 0}, "mean_difference": -83.1, "mean_absolute_difference_as_percent_of_the_mean_size": 61.2, "mean_absolute_difference_in_changes_between_members_as_percent_of_their_mean_size": 36.8}, "one-shot HSE06 against r²SCAN+rVV10": {"on_each_member's_sign": {"agree": 2, "disagree": 0}, "on_each_pair's_order": {"agree": 1, "disagree": 0}, "mean_difference": 27.3, "mean_absolute_difference_as_percent_of_the_mean_size": 32.2, "mean_absolute_difference_in_changes_between_members_as_percent_of_their_mean_size": 32.2}}}, {"quantity": "the energy of the change from the bare film, against free H2O at 0 K, in eV for each (H2O taken up)", "methods_and_checks": ["Single points, in VASP unless another code is named, on r²SCAN+rVV10 structures that the learned potential PET-MAD searched, at 0 K with static nuclei. One-shot HSE06 is HSE06's energy and levels on r²SCAN+rVV10's orbitals, without self-consistency. r²SCAN+rVV10's adsorption energies of water, with no vibrations, against 10 heats measured on oxides' powders: 39% off on average (our mark is 25%), and 10 are too large in size; the changes between them are 59% off (mark 50%), and 26 of 33 go the right way. This missed our marks. r²SCAN+rVV10's adsorption energies of water and ammonia, with no vibrations, against 6 from thermal desorption off single faces of TiO2 and MgO: 24% off on average (our mark is 25%), and 5 are too large in size; the changes between them are 40% off (mark 50%), and 6 of 6 go the right way. This met our marks. r²SCAN+rVV10's surface energies with water, against 7 measured on powders: 62% off on average (our mark is 25%), and 0 are too large in size; the changes between them are 92% off (mark 50%), and 13 of 17 go the right way. This missed our marks. A search with twice the effort, from another seed, found a lower form, by over 0.02 J/m², in 3 of 34 films with an ending or moved ions that keep their phase. The largest gain was 0.09 J/m², or 8% of their mean surface energy. The records give the forms so found, but a film with no such start may have missed as much."], "members": [{"member": "2 × (H2O taken up) on each face", "note": "The bare film that its change counts from lies on another cut of the crystal, so that change includes rearranging the film from one cut to the other. The bare film that its change counts from is only metastable, 0.16 J/m² over one that has left the phase, in r²SCAN+rVV10.", "r²SCAN+rVV10": -2.251, "r²SCAN": -2.065, "PBEsol": -1.858, "LDA": -2.22, "one-shot HSE06": -1.893}, {"member": "5 × (H2O taken up) on each face", "note": "The bare film that its change counts from lies on another cut of the crystal, so that change includes rearranging the film from one cut to the other. The bare film that its change counts from is only metastable, 0.16 J/m² over one that has left the phase, in r²SCAN+rVV10. Some of its molecules are on no cation, and its levels depend on how those are turned, so they aren't compared.", "r²SCAN+rVV10": -1.553, "r²SCAN": -1.387, "PBEsol": -1.346, "LDA": -1.78, "one-shot HSE06": -1.2}], "agreement": {"margin": 0.03, "all methods": {"on_each_member's_sign": {"agree": 2, "disagree": 0}, "on_each_pair's_order": {"agree": 1, "disagree": 0}}, "r²SCAN against r²SCAN+rVV10": {"on_each_member's_sign": {"agree": 2, "disagree": 0}, "on_each_pair's_order": {"agree": 1, "disagree": 0}, "mean_difference": 0.176, "mean_absolute_difference_as_percent_of_the_mean_size": 9.3, "mean_absolute_difference_in_changes_between_members_as_percent_of_their_mean_size": 2.9}, "PBEsol against r²SCAN+rVV10": {"on_each_member's_sign": {"agree": 2, "disagree": 0}, "on_each_pair's_order": {"agree": 1, "disagree": 0}, "mean_difference": 0.3, "mean_absolute_difference_as_percent_of_the_mean_size": 15.8, "mean_absolute_difference_in_changes_between_members_as_percent_of_their_mean_size": 26.6}, "LDA against r²SCAN+rVV10": {"on_each_member's_sign": {"agree": 2, "disagree": 0}, "on_each_pair's_order": {"agree": 1, "disagree": 0}, "mean_difference": -0.098, "mean_absolute_difference_as_percent_of_the_mean_size": 6.8, "mean_absolute_difference_in_changes_between_members_as_percent_of_their_mean_size": 37.0}, "one-shot HSE06 against r²SCAN+rVV10": {"on_each_member's_sign": {"agree": 2, "disagree": 0}, "on_each_pair's_order": {"agree": 1, "disagree": 0}, "mean_difference": 0.355, "mean_absolute_difference_as_percent_of_the_mean_size": 18.7, "mean_absolute_difference_in_changes_between_members_as_percent_of_their_mean_size": 0.7}}}]}